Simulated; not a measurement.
{"formula": "Cu2InVSe4", "space_group": "Ama2", "property": "band gap under pressure", "method": {"name": "r²SCAN, from cells of slightly less and more volume with the shape and atoms relaxed, at 0 K", "program": "dft", "known_error": "In our tests of r²SCAN on nine mostly stiff crystals without moments, the gap's dE/d ln V was on average 1.0 eV from the measured one and its dE/dP 7 meV per GPa, though a soft crystal's error per GPa can be many times that."}, "notes": ["The remaining notes are on the crystal's structure and ground state.", "r²SCAN puts Cu's and Ag's filled d levels too high, so such a compound's gap is typically 0.6 to 1.1 eV too narrow, and can close."], "caution": "Some of these results are doubtful; see the notes after them.", "structure": {"cell": {"a": 7.598, "b": 18.852, "c": 5.548}, "sites": [["Cu", "4a", 0, 0, 0], ["Cu", "4b", 0.25, 0.1098, 0.4883], ["In", "4b", 0.25, 0.3154, 0.3517], ["V", "4b", 0.25, 0.1065, 0.9869], ["Se", "4b", 0.25, 0.0054, 0.7385], ["Se", "4b", 0.25, 0.2077, 0.7621], ["Se", "8c", 0.0012, 0.392, 0.7252]], "relaxed_in": "r²SCAN", "starting_structure": "a calculated one from the Open Quantum Materials Database"}, "values": {"gap_slope_with_pressure_meV_per_GPa": -47.6, "gap_slope_with_log_volume_eV": 0.85, "least_direct_gap_slope_with_log_volume_eV": 1.47, "hydrostatic_bulk_modulus_GPa": 17.9}, "ground_state": {"method": "r²SCAN", "program": "dft", "energy_above_hull_meV_per_atom": 115, "band_gap_eV": 1.02, "magnetic_order": "none"}, "notes_on_the_results": {"notes": ["With 2% less and more volume (steps of 0.02 in ln V), and the shape and atoms relaxed, the pressure changes by +0.39 and −0.33 GPa, which is a bulk modulus of 17.9 GPa. Each 1% of volume changes a by 0.30%, b by 0.49% and c by 0.20%.", "The r²SCAN gap changes by −17 meV when squeezed and by +17 meV when stretched, so dE/d ln V is 0.85 eV and dE/dP is −47.6 meV per GPa.", "The least direct gap changes by −29 meV when squeezed and by +29 meV when stretched, so its dE/d ln V is 1.47 eV and its dE/dP is −81.9 meV per GPa.", "A small strain leads to a lower energy, so the structure may be unstable, and these results are for it with its symmetry kept.", "A slope of under 1 eV in the volume is within the method's error, so even its sign is unsure."]}, "run_times": {"this_property": ["r²SCAN relaxation in a fixed cell, 6 runs (16 atoms, 135 k-points): from 47 s (3 steps) to 2.3 min (5 steps) on 16 vCPUs (Intel Xeon), summing to 8.4 min.", "r²SCAN single point with band energies, 3 runs (16 atoms, 24 k-points, bands at 18 k-points): 55 to 57 s each on 4 vCPUs (Intel Xeon), summing to 2.8 min.", "Together these used 2.4 vCPU-hours."]}}